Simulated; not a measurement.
{"formula": "Cs2Cd2Po2S", "space_group": "C2/m", "property": "relaxed structure and formation energy", "method": {"name": "r²SCAN+rVV10", "program": "our DFT code", "known_error": "On compounds with a large volume per atom in our tests, it missed measured formation enthalpies by 0.06 eV per atom and volumes by 1.7% on average."}, "notes": ["A learned potential took the relaxation's first steps, and DFT finished it. No distortion of lower symmetry was looked for, except any that an order of spins or orbitals brings, so the crystal may be unstable against one.", "The values with spin–orbit coupling rest on a further run, with no atom moved. All the others leave it out. In our tests on six compounds, our DFT code and VASP differed by 0.01 eV per atom on average in the coupling's effect on the formation energy.", "The hull is built from a list of measured and predicted phases of these elements, in the same method. Most of those were relaxed by a learned potential and then loosely by DFT, which in a few left the potential's cell as it was.", "Without spin–orbit coupling, which lowers free atoms of Tl, Pb, Bi and Po, the cohesive energy is too high.", "The density takes Po's mass number as 209.", "Our list of phases has no other structure of this formula, so none was compared.", "Nearly all the compounds of Po from which the hull is built are copies of like elements' compounds, so a missing competing phase is likelier than usual.", "Polonium has no stable isotope, so this crystal is radioactive.", "Without spin–orbit coupling, the gap in r²SCAN+rVV10 of a compound of Pb, Bi or Po can be far wider than the real one, as it is in PbTe and Bi₂Te₃.", "With spin–orbit coupling a gap in r²SCAN+rVV10 is usually too narrow, so it needn't be nearer the real one than the gap without."], "values": {"formation_energy_eV_per_atom": -0.898, "energy_above_hull_meV_per_atom": 4, "cohesive_energy_eV_per_atom": 2.64, "band_gap_eV": 1.48, "gap_is_direct": true, "least_direct_gap_eV": 1.48, "density_g_per_cm3": 5.81, "volume_Å3_per_atom": 38.39, "magnetic_order": "none", "formation_energy_with_spin_orbit_eV_per_atom": -0.85, "band_gap_with_spin_orbit_eV": 0.97, "least_direct_gap_with_spin_orbit_eV": 0.97, "dimensions_of_bonding": 3, "is_polar": false, "nearest_neighbours_Å": {"Cd–S": 2.49, "Cd–Po": 2.95, "Cs–S": 3.41}, "neighbours": {"Cs": "2 S at 3.41 Å (88° apart)", "Cd": "1 S at 2.49 Å and 3 Po (2 at 2.95 and 1 at 3.02 Å)", "Po": "3 Cd (2 at 2.95 and 1 at 3.02 Å)", "S": "2 Cd at 2.49 Å (180° apart) and 4 Cs at 3.41 Å [SCd₂Cs₄ octahedron]"}, "shortest_distances_of_other_pairs_Å": {"Cd–Cd": 3.63}, "lowest_mixture_of_other_formulas": [{"formula": "Cs2CdPo2", "space_group": "Ibam", "share_of_atoms": 0.357, "formation_energy_eV_per_atom": -0.934, "structure_is_by_analogy": true}, {"formula": "Cs2Cd3Po4", "space_group": "Ibam", "share_of_atoms": 0.321, "formation_energy_eV_per_atom": -0.697, "structure_is_by_analogy": true}, {"formula": "Cs2Cd3S4", "space_group": "Ibam", "share_of_atoms": 0.321, "formation_energy_eV_per_atom": -1.071, "structure_is_by_analogy": true}], "energy_above_that_mixture_meV_per_atom": 4}, "structure": {"cell": {"a": 14.79, "b": 4.736, "c": 8.998, "beta": 121.5}, "sites": [["Cs", "4i", 0.447, 0, 0.6915], ["Cd", "4i", 0.1866, 0, 0.0703], ["Po", "4i", 0.1878, 0, 0.7358], ["S", "2a", 0, 0, 0]], "relaxed_in": "r²SCAN+rVV10", "before_relaxation": {"source": "a guess, made by putting other elements into another crystal's structure, with its cell estimated from like compounds, by learned potentials and a fit to DFT's volumes", "space_group": "C2/m", "cell": {"a": 14.953, "b": 4.746, "c": 9.157, "beta": 121.89}, "sites": [["Cs", "4i", 0.4439, 0, 0.6907], ["Cd", "4i", 0.1858, 0, 0.07], ["Po", "4i", 0.1884, 0, 0.7436], ["S", "2a", 0, 0, 0]]}}, "notes_on_the_results": {"notes": ["The strongest bonds, judged by their lengths, form a three-dimensional network only if contacts that aren't among the listed neighbours are counted too, of which the shortest is Cs–Po at 4.04 Å.", "The formation energy is relative to bcc Cs, hcp Cd, simple cubic Po and orthorhombic S₈.", "The relaxed crystal is itself among the listed phases, one built by analogy with a form of Cs₂Cd₂Te₂S.", "No moments survive from a start with parallel spins.", "The band gap is direct, at Γ."]}, "run_times": {"relaxation_and_ground_state": ["The learned potential PET-MAD, first guess at the structure, which DFT may not use (7 atoms): 17 s on 4 vCPUs (AMD EPYC).", "Our DFT code, r²SCAN+rVV10 single point, 2 runs (7 atoms): 16 s (24 k-points) and 80 s (45 k-points, spin-polarised) on 4 vCPUs (Intel Xeon).", "Our DFT code, r²SCAN+rVV10 relaxation (7 atoms, 45 k-points, 16 steps): 6.7 min on 4 vCPUs (Intel Xeon).", "Our DFT code, r²SCAN+rVV10 relaxation (7 atoms, 144 k-points, 8 steps): 62 s on 16 vCPUs (Intel Xeon).", "Our DFT code, r²SCAN+rVV10 single point with band energies (7 atoms, 45 k-points, bands at 85 k-points): 9 s on 16 vCPUs (Intel Xeon).", "Our DFT code, r²SCAN+rVV10 single point with band energies (7 atoms, 45 k-points, bands at 5 k-points): 30 s on 4 vCPUs (Intel Xeon).", "Our DFT code, r²SCAN+rVV10+SOC single point with band energies, 2 runs (7 atoms, 24 k-points): 27 s (bands at 11 k-points) and 2.5 min (with a search for the band edges over many further k-points) on 16 vCPUs (Intel Xeon).", "Together these used 1.7 vCPU-hours."]}}